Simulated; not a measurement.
{"formula": "CsKAgP", "space_group": "P2_1/m", "property": "effective masses", "method": {"name": "r²SCAN+rVV10 without spin–orbit coupling or phonons, as the bare bands' conductivity masses, averaged over each edge's carriers at 300 K", "program": "The DFT code and BoltzTraP2 26.3.1", "known_error": "We have no test on bands as narrow as its holes', whose masses depend strongly on the functional, and whose real carriers often hop as small polarons, while in our tests the electrons' masses of 12 semiconductors were 8% off HSE06's."}, "notes": ["A carrier's mass is the harmonic mean over directions.", "The distance to the next band is the least at one k-point, among the states within 0.1 eV of the edge.", "Coordinates of k are in the reciprocal axes of the conventional cell.", "The remaining notes are on the crystal's structure and ground state.", "The gap in r²SCAN+rVV10 is typically 20 to 30% too narrow, by our tests."], "structure": {"cell": {"a": 6.231, "b": 5.99, "c": 6.854, "beta": 106.67}, "sites": [["Cs", "2e", 0.4443, 0.25, 0.8154], ["K", "2e", 0.7995, 0.25, 0.4966], ["Ag", "2a", 0, 0, 0], ["P", "2e", 0.2126, 0.25, 0.2679]], "relaxed_in": "r²SCAN+rVV10", "starting_structure": "a calculated one from the Open Quantum Materials Database"}, "values": {"electron_mass_mₑ": 0.39, "electron_masses_by_direction_mₑ": {"along b": 0.21, "along a": 0.52, "normal to the ab plane": 0.86}, "electron_density_of_states_mass_mₑ": 0.52, "effective_density_of_conduction_states_at_300_K_per_cm3": 9.3e+18, "conduction_bottom_at": "Γ", "distance_to_the_next_conduction_band_eV": 0.62, "hole_mass_mₑ": 3.8, "hole_masses_by_direction_mₑ": {"at 5° from a": 2.6, "along b": 3.1, "at 5° from the normal to the ab plane": 10}, "hole_density_of_states_mass_mₑ": 7.3, "effective_density_of_valence_states_at_300_K_per_cm3": 4.9e+20, "valence_top_at": "zone-boundary point k = (0, 0, 0.5)", "distance_to_the_next_valence_band_eV": 0.24}, "ground_state": {"method": "r²SCAN+rVV10", "program": "dft", "energy_above_hull_meV_per_atom": 9, "magnetic_order": "none"}, "run_times": {"this_property": ["r²SCAN+rVV10 single point with band energies, 5 runs (8 atoms, 36 k-points): from 10 s (bands at 77 k-points) to 17 s (bands at 320 k-points) on 16 vCPUs (Intel Xeon), summing to 65 s.", "BoltzTraP2, band interpolation and Boltzmann transport (8 atoms, 5 bands, 591 irreducible k-points): 8 s on 4 vCPUs (AMD EPYC).", "Together these used 18 vCPU-minutes."]}}